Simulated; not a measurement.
{"formula": "Y5Sc2", "space_group": "C2/c", "property": "orbital make-up of the electronic states", "method": {"name": "r²SCAN, with Löwdin's projections of the states", "program": "our DFT code", "known_error": "In our tests on 61 crystals, our DFT code and VASP agreed within 0.05 eV on a centre and 1 point on a share nine times in ten, but another choice of orbitals often changes a share by 10 to 60% of itself, and typically moves a centre by 0.1 eV, or by 0.3 for an early metal's d and 0.7 for a metal's p."}, "notes": ["Our DFT code projects the states on free atoms' orbitals, made orthogonal by Löwdin's method, and our own script averages over energy, so counts and shares are approximate.", "A shell's centre is the mean energy of the middle 80% of its filled states, over all its element's atoms, and its marks are the means around their 10% and 90% points. Its count includes its share of the bonds, so a formally empty shell has one too.", "Energies are from the Fermi level, and states are counted down to −17 eV. A shell may have gaps between its marks, so its centre is a mean and needn't be a level. Weight in a distant band can pull a mark far out, and the centre too.", "Densities of states are of both spins, and are converged to about 5%, except beside narrow peaks and in dips. Those at the Fermi level are averaged over about 0.1 eV, so beside a steep edge they take in its tail.", "The rest of the states lies in shells that aren't named, such as most elements' outer s, or in no orbital, as between the atoms. Most metals' empty p shells aren't projected on, so their neighbours' counts and shares take in part of that weight.", "The d shells of Y and Sc are wide enough to take in part of the neighbours' states, so their weight in the filled states and at the Fermi level can be too high.", "The remaining notes are on the crystal's structure and ground state.", "r²SCAN can give a metal moments that are too large, or that the real one lacks, and can choose the wrong order."], "caution": "The crystal's structure or ground state is in some doubt; see the notes after the results.", "values": {"filled_shells": {"Y 4d": {"electrons_per_atom": 2.1, "centre_eV": -1.01, "lower_mark_eV": -2.1, "upper_mark_eV": -0.3}, "Sc 3d": {"electrons_per_atom": 1.7, "centre_eV": -0.84, "lower_mark_eV": -1.9, "upper_mark_eV": -0.2}}, "states_at_the_fermi_level_per_eV_per_atom": 0.89, "mean_states_per_eV_per_atom_in_ranges_from_the_fermi_level": {"−1.5 to 0 eV": 1.22, "−0.3 to 0 eV": 0.94, "0 to 0.3 eV": 0.95, "0 to 1.5 eV": 1.61}, "shares_at_the_fermi_level_percent": {"Y 4d": 62, "Sc 3d": 26, "the rest": 12}, "states_at_the_fermi_level_per_eV_per_atom_of_its_element": {"Y 4d": 0.77, "Sc 3d": 0.81}}, "structure": {"cell": {"a": 15.632, "b": 6.137, "c": 9.108, "beta": 94.11}, "sites": [["Y", "4e", 0, 0.178, 0.25], ["Y", "8f", 0.1373, 0.1716, 0.9616], ["Y", "8f", 0.216, 0.3395, 0.3219], ["Sc", "8f", 0.0698, 0.3368, 0.6071]], "relaxed_in": "r²SCAN", "starting_structure": "a calculated one from the Alexandria database"}, "ground_state": {"method": "r²SCAN", "program": "our DFT code", "energy_above_hull_meV_per_atom": 30, "magnetic_order": "ferromagnetic", "kind_of_order_is_decided_in_this_method": false}, "notes_on_the_results": {"notes": ["Within 1.5 eV of the Fermi level the density of states, per eV and atom and averaged over about 0.1 eV, is highest (2.23) at +1.40 eV. Within 1.5 eV of the Fermi level it is lowest (0.87) at +0.05 eV.", "The remaining notes are on the crystal's structure and ground state.", "The magnetic order is undecided, since the lowest states are too close to rank with confidence."]}, "run_times": {"this_property": ["Our DFT code, r²SCAN single point with density of states (14 atoms, 144 k-points, 1,152-point k-mesh for the density of states, spin-polarised): 4.5 min on 16 vCPUs (AMD EPYC)."]}}